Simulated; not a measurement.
{"formula": "Sc7PBr12", "space_group": "R-3", "property": "spin–orbit splittings at the band edges", "method": {"name": "r²SCAN with spin–orbit coupling", "program": "dft", "known_error": "In our tests on 11 semiconductors with no atom heavier than tellurium, r²SCAN's split-off energies were typically 5% under the measured ones (in Carrier and Wei, arXiv:cond-mat/0403409), while its gaps are usually too narrow, and its spin splittings have had only one test against measurement (Sakano et al., arXiv:1205.3005)."}, "notes": ["The bands, and so the gap, were made self-consistent with spin–orbit coupling, with no atom moved.", "The crystal has an inversion, which with time reversal keeps every level twofold, so no band's spins are split.", "Coordinates of k are in the reciprocal axes of the conventional cell."], "caution": "The crystal's structure or ground state is in some doubt; see the notes after the results.", "structure": {"cell": {"a": 13.797, "c": 9.287}, "sites": [["Sc", "3a", 0, 0, 0], ["Sc", "18f", 0.0463, 0.164, 0.3516], ["P", "3b", 0, 0, 0.5], ["Br", "18f", 0.022, 0.5871, 0.1633], ["Br", "18f", 0.0514, 0.1803, 0.837]], "relaxed_in": "r²SCAN+rVV10", "starting_structure": "a guess, made by putting other elements into another crystal's structure, and relaxing or resizing it with learned potentials"}, "values": {"r²SCAN_gap_without_the_coupling_eV": 0.09, "r²SCAN_gap_with_the_coupling_eV": 0.09, "valence_top_at": "zone-boundary point k = (0.5, 0, 0.5)", "conduction_bottom_at": "zone-boundary point k = (0.5, 0, 0.5)", "valence_spin_splitting_meV": 0, "valence_spin_splitting_coefficient_α_eV_Å": 0, "conduction_spin_splitting_meV": 0, "conduction_spin_splitting_coefficient_α_eV_Å": 0}, "ground_state": {"method": "r²SCAN+rVV10", "program": "dft", "energy_above_hull_meV_per_atom": 0, "magnetic_order": "none"}, "notes_on_the_results": {"notes": ["Without the coupling, neither edge is a threefold level that lies clear of the other bands, so no split-off energy is given.", "The remaining notes are on the crystal's structure and ground state.", "In r²SCAN+rVV10, a gap as narrow as this crystal's is often half the real one, or less."]}, "run_times": {"this_property": ["r²SCAN single point (20 atoms, 3×3×3 k-mesh): 13 s on 4 vCPUs (Intel Xeon).", "r²SCAN single point (20 atoms, 100 k-points): 10 s on 16 vCPUs (Intel Xeon).", "r²SCAN single point with band energies, 2 runs (20 atoms, 54 k-points): 9 s (bands at 45 k-points) and 15 s (bands at 10 k-points) on 16 vCPUs.", "r²SCAN+SOC single point with band energies (20 atoms, 28 k-points, with a search for the band edges over many further k-points): 28 s on 16 vCPUs (Intel Xeon).", "Together these used 17 vCPU-minutes."]}}